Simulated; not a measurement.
{"material": "amorphous SiO₂/largely crystalline HfO₂ with an oxide layer of Th, at 10.9×10¹⁴ cations/cm²", "family": "thinner and thicker dipole layers between amorphous silica and largely crystalline hafnia", "design": {"dopant": "Th", "codopant": null, "share": 50, "cations": 12}, "added_cations_1e14_per_cm2": {"Th": 10.88}, "method": "Learned potentials made this structure. NEP89 quenched the two films, and PET-MAD relaxed them, and then, with every mass set to 25 u, melted the middle of the stack at 5000 K, held it at 3200 K for 4.5 ps, cooled it to 1400 K in 9 ps and then to 100 K, and relaxed it. r²SCAN at 500 eV (PAW, Γ point, dipole correction) then relaxed it for up to 12 steps, towards 0.12 eV/Å. Atoms tagged 0 stayed where the potentials put them, and those tagged 2 moved as one body. The undoped stacks' and crystalline oxides' values were calculated beforehand in the DFT code, with the same PAW files. A threshold shift is the vacuum step of a blank, which is the same stack with a layer of HfO₂, less this stack's. The blank's layer has as many cations as this one. What HSE06 adds to the blank is taken from a blank with eight. No cell was tested for whether bonds still join the silica to the hafnia.", "check_against_measurements": "At this dose the method failed its check. With La, Al and Y, mean shifts from the blank were 0.37 V off, where predicting no shift gives 0.29, though the three came out in the measured order. From the stack with no layer, which wasn't the check's zero, they were 0.20 V off. The measured values were interpolated or scaled from other doses, and the other elements and quantities are unchecked at this one. No measured shift was compared for Th.", "limits": "There is no silicon channel, gate metal or fixed charge, and the layer was put at the interface by hand. The potentials have no explicit long-range electrostatics. PET-MAD's energies favour large dipoles more than r²SCAN's do, so it probably exaggerates differences between layers. The slab's free faces can set its gap. The melt's height is fixed by an assumed volume for each oxide, which the added thickness mostly repeats.", "note": "This is one small glass. Its step scatters from glass to glass by 0.6 to 1.2 V, depending on the layer, so only the mean of many is a prediction. A state's shares are as the DFT code divides it among the atoms, and another division would give other shares.", "zero_of_the_shifts": "The blank only adds HfO₂ to HfO₂, which should shift nothing, yet its vacuum step lies 0.41 ± 0.05 V from that of the stack with no layer, for an unknown cause. So the zero of these shifts is unsure by about that much, and those from the blank were mostly more negative than the measured ones.", "threshold_shift_of_all_cells_V": {"mean": -0.515, "standard_error": 0.069, "cells": 127, "mean_from_the_stack_with_no_layer": -0.105}, "r2SCAN": {"vacuum_step_hafnia_less_silica_eV": -1.15, "slab_gap_eV": 3.687, "highest_filled_state_shares": {"O": 0.94, "Si": 0.03, "Hf": 0.0, "Th": 0.03}, "lowest_empty_state_shares": {"O": 0.44, "Si": 0.0, "Hf": 0.41, "Th": 0.15}, "threshold_shift_V": -0.259, "largest_force_left_eV_per_angstrom": 0.102, "dopants": {"Th": {"effective_coordination_number": 5.89, "oxygen_bond_angstrom": 2.361, "share_of_its_oxygens_on_Si": 0.24, "share_of_its_oxygens_on_Hf": 0.6}}, "Si_O_Si_bridges": 41, "oxygens_on_one_Si": 14, "O_O_bonds": 0}, "structure_from_the_learned_potentials": {"cell_angstrom": [10.5, 10.5, 31.0], "elements": "O O Si O O O O O O O Si O O O Si Si O O Si Si O O Si Si O O Si O Si Si O Si Si Si Si Si O Si Si O Si O Si O O O O O Si O O O O O O Si O O O O O O O Si O O Si O O O O O Hf O O Hf O O O O O Hf Hf Hf O Hf O O O O Hf O O O Hf O O Hf Hf O O O O O O O Hf O O O Hf Hf Hf O O O O O O O O Hf O O O Hf Hf Hf O Hf O Hf O O Hf O O O O Hf Hf Hf O O Th O O O Th O O O O Th O O Th O O O O Th Th Th O Th O O O O O O Th O O O Th Th O Th", "tags": "010111010010110100001001011111000111000000000101000011110111110111111000211212212211112222212211112211211212211121122121221121121222211211221221111111111111111111111111111111111111", "positions_angstrom": [[8.918, 8.432, 8.182], [0.476, 3.739, 14.964], [9.775, 1.052, 6.948], [10.375, 9.12, 13.056], [7.667, 7.346, 10.422], [5.582, 0.632, 10.83], [4.837, 8.443, 7.779], [1.243, 10.087, 16.912], [6.283, 1.078, 8.395], [0.777, 1.049, 6.36], [5.17, 9.238, 13.132], [5.702, 6.305, 5.351], [1.856, 1.826, 9.078], [5.1, 6.852, 9.843], [7.134, 6.383, 6.223], [0.054, 0.141, 12.512], [3.78, 4.45, 5.096], [2.109, 9.531, 5.236], [1.842, 8.138, 6.077], [5.511, 2.351, 7.75], [4.511, 8.171, 14.164], [2.535, 3.349, 7.05], [4.111, 5.93, 5.747], [8.781, 3.428, 10.254], [6.579, 3.515, 7.527], [7.774, 8.185, 15.04], [0.431, 1.442, 9.747], [1.3, 5.905, 11.581], [6.172, 7.066, 11.068], [8.551, 8.611, 9.719], [4.159, 5.885, 7.371], [8.142, 3.76, 7.249], [2.794, 3.078, 8.619], [0.388, 6.202, 18.846], [2.334, 2.09, 12.705], [2.215, 4.628, 11.211], [8.94, 2.442, 6.648], [2.239, 0.499, 5.934], [9.228, 8.556, 6.591], [8.087, 7.658, 5.821], [5.133, 6.892, 8.214], [8.111, 5.044, 6.224], [3.501, 2.99, 5.785], [4.367, 2.756, 8.818], [4.866, 2.257, 6.275], [0.504, 0.343, 10.926], [2.849, 6.98, 5.428], [3.112, 2.721, 13.967], [3.508, 9.333, 8.109], [3.264, 0.193, 7.215], [6.653, 6.576, 7.766], [2.259, 8.384, 7.646], [7.764, 10.007, 9.961], [1.545, 3.406, 12.108], [2.384, 4.297, 9.629], [4.027, 0.223, 10.968], [0.204, 7.961, 6.134], [1.251, 7.125, 15.246], [7.674, 2.204, 10.347], [8.783, 4.403, 11.548], [4.721, 5.161, 14.204], [3.893, 9.787, 12.281], [8.663, 4.085, 8.76], [6.88, 0.865, 9.903], [3.54, 9.878, 9.65], [6.132, 5.744, 12.005], [5.096, 4.637, 12.682], [10.258, 2.774, 10.328], [0.269, 7.872, 18.751], [9.102, 10.183, 6.339], [2.8, 1.732, 5.003], [9.939, 0.973, 8.568], [10.462, 7.954, 25.57], [1.54, 8.07, 21.641], [1.69, 5.526, 18.208], [6.961, 2.706, 25.573], [10.106, 2.512, 18.107], [1.714, 3.999, 25.945], [3.461, 1.231, 24.183], [1.867, 5.221, 22.318], [10.46, 9.206, 23.987], [3.461, 2.705, 25.571], [3.663, 4.923, 17.945], [0.033, 4.384, 21.801], [5.184, 1.122, 19.662], [7.544, 5.572, 18.34], [8.712, 1.56, 25.997], [3.461, 6.482, 24.185], [6.962, 6.481, 24.185], [8.71, 9.249, 25.945], [8.712, 5.369, 24.472], [8.617, 0.043, 22.307], [10.462, 6.483, 24.181], [1.71, 1.558, 25.995], [6.32, 2.074, 18.397], [6.976, 5.958, 20.347], [7.535, 7.642, 18.387], [10.483, 9.276, 21.892], [3.462, 7.955, 25.572], [5.211, 1.559, 25.996], [8.993, 3.101, 21.137], [5.04, 10.441, 22.284], [10.461, 1.232, 24.184], [0.993, 2.733, 21.052], [4.618, 7.577, 21.578], [5.212, 6.809, 25.997], [3.272, 9.014, 21.941], [6.96, 9.204, 23.988], [10.46, 3.956, 23.99], [3.737, 6.314, 19.573], [6.792, 0.585, 21.375], [1.563, 9.569, 18.791], [6.963, 7.954, 25.572], [0.026, 5.6, 20.291], [10.371, 10.216, 20.021], [5.207, 4.0, 25.945], [8.708, 4.001, 25.947], [5.064, 3.243, 17.375], [6.962, 1.232, 24.185], [6.23, 2.439, 21.638], [8.714, 6.808, 25.997], [5.211, 0.118, 24.472], [9.044, 8.142, 21.046], [5.575, 5.957, 17.849], [3.461, 3.955, 23.987], [3.669, 5.499, 21.38], [7.193, 4.111, 21.408], [1.71, 0.119, 24.47], [5.448, 5.228, 22.315], [5.211, 5.369, 24.473], [5.211, 9.249, 25.945], [8.71, 0.12, 24.472], [6.961, 3.954, 23.989], [3.245, 9.776, 20.09], [8.568, 9.2, 19.156], [1.709, 9.25, 25.943], [1.756, 0.078, 22.308], [8.624, 5.375, 22.383], [3.462, 9.204, 23.988], [10.462, 2.705, 25.573], [10.037, 1.814, 19.866], [1.71, 5.369, 24.473], [1.71, 6.809, 25.997], [7.688, 5.638, 16.28], [5.002, 8.096, 18.888], [9.233, 1.047, 12.848], [2.94, 8.414, 17.952], [6.715, 9.196, 20.337], [2.959, 8.942, 15.784], [6.531, 0.94, 16.78], [3.689, 3.837, 20.198], [1.789, 1.198, 19.016], [8.012, 0.832, 19.57], [2.309, 5.083, 14.794], [7.23, 3.727, 19.228], [6.017, 8.355, 12.04], [5.113, 2.104, 15.018], [5.657, 3.174, 12.904], [9.918, 8.376, 10.498], [8.969, 9.567, 17.234], [2.675, 3.709, 16.539], [9.523, 7.161, 15.971], [3.169, 1.706, 20.736], [5.866, 6.753, 15.547], [3.615, 6.178, 16.312], [8.054, 0.05, 15.336], [1.315, 0.952, 13.27], [3.684, 4.839, 11.871], [5.944, 10.431, 13.925], [7.444, 2.406, 14.784], [5.179, 8.559, 16.736], [3.502, 0.599, 15.691], [9.167, 3.155, 13.756], [9.831, 1.364, 15.411], [9.587, 5.788, 17.91], [3.203, 1.544, 11.434], [9.878, 6.922, 12.1], [1.135, 1.943, 16.543], [9.444, 5.961, 13.997], [7.039, 7.466, 21.923]]}, "structure_after_r2SCAN": {"cell_angstrom": [10.5, 10.5, 31.0], "elements": "O O Si O O O O O O O Si O O O Si Si O O Si Si O O Si Si O O Si O Si Si O Si Si Si Si Si O Si Si O Si O Si O O O O O Si O O O O O O Si O O O O O O O Si O O Si O O O O O Hf O O Hf O O O O O Hf Hf Hf O Hf O O O O Hf O O O Hf O O Hf Hf O O O O O O O Hf O O O Hf Hf Hf O O O O O O O O Hf O O O Hf Hf Hf O Hf O Hf O O Hf O O O O Hf Hf Hf O O Th O O O Th O O O O Th O O Th O O O O Th Th Th O Th O O O O O O Th O O O Th Th O Th", "tags": "010111010010110100001001011111000111000000000101000011110111110111111000211212212211112222212211112211211212211121122121221121121222211211221221111111111111111111111111111111111111", "positions_angstrom": [[8.918, 8.432, 8.182], [0.881, 3.567, 14.969], [9.775, 1.052, 6.948], [10.458, 9.15, 13.136], [7.717, 7.232, 10.266], [5.602, 0.572, 10.807], [4.837, 8.443, 7.779], [1.632, 9.825, 16.712], [6.283, 1.078, 8.395], [0.777, 1.049, 6.36], [5.342, 9.122, 12.942], [5.702, 6.305, 5.351], [1.848, 1.839, 9.06], [5.084, 6.759, 9.822], [7.134, 6.383, 6.223], [0.127, 0.112, 12.46], [3.78, 4.45, 5.096], [2.109, 9.531, 5.236], [1.842, 8.138, 6.077], [5.511, 2.351, 7.75], [4.807, 7.906, 13.883], [2.535, 3.349, 7.05], [4.111, 5.93, 5.747], [8.793, 3.422, 10.257], [6.579, 3.515, 7.527], [8.19, 7.879, 14.532], [0.441, 1.432, 9.739], [1.337, 5.938, 11.424], [6.246, 6.976, 10.943], [8.557, 8.599, 9.716], [4.159, 5.885, 7.371], [8.142, 3.76, 7.249], [2.794, 3.078, 8.619], [0.885, 5.921, 18.44], [2.412, 2.077, 12.602], [2.271, 4.668, 11.177], [8.94, 2.442, 6.648], [2.239, 0.499, 5.934], [9.228, 8.556, 6.591], [8.087, 7.658, 5.821], [5.133, 6.892, 8.214], [8.111, 5.044, 6.224], [3.501, 2.99, 5.785], [4.367, 2.756, 8.818], [4.866, 2.257, 6.275], [0.581, 0.303, 10.885], [2.849, 6.98, 5.428], [3.266, 2.614, 13.833], [3.508, 9.333, 8.109], [3.264, 0.193, 7.215], [6.653, 6.576, 7.766], [2.259, 8.384, 7.646], [7.768, 9.99, 9.939], [1.623, 3.419, 12.06], [2.441, 4.32, 9.605], [4.058, 0.161, 10.947], [0.204, 7.961, 6.134], [1.668, 7.104, 15.128], [7.698, 2.194, 10.329], [8.839, 4.46, 11.506], [5.076, 4.787, 14.11], [3.972, 9.72, 12.276], [8.663, 4.085, 8.76], [6.896, 0.858, 9.896], [3.534, 9.824, 9.652], [6.218, 5.694, 11.938], [5.214, 4.469, 12.501], [10.264, 2.747, 10.359], [0.694, 7.602, 18.335], [9.102, 10.183, 6.339], [2.8, 1.732, 5.003], [9.939, 0.973, 8.568], [11.048, 7.64, 25.191], [2.11, 7.856, 21.065], [2.184, 5.288, 17.764], [7.547, 2.392, 25.194], [10.688, 2.293, 17.87], [2.3, 3.685, 25.566], [4.047, 0.917, 23.804], [2.443, 4.981, 21.958], [11.046, 8.891, 23.608], [4.048, 2.391, 25.192], [4.218, 4.647, 17.674], [0.614, 4.126, 21.427], [5.758, 0.852, 19.309], [8.054, 5.243, 17.923], [9.298, 1.246, 25.618], [4.047, 6.168, 23.806], [7.549, 6.167, 23.806], [9.296, 8.935, 25.566], [9.298, 5.054, 24.093], [9.194, -0.246, 21.931], [11.048, 6.169, 23.802], [2.296, 1.244, 25.616], [6.913, 1.771, 18.04], [7.531, 5.685, 19.95], [8.173, 7.319, 17.946], [11.013, 8.976, 21.507], [4.048, 7.641, 25.193], [5.797, 1.245, 25.617], [9.58, 2.824, 20.811], [5.618, 10.151, 21.91], [11.047, 0.918, 23.805], [1.599, 2.486, 20.754], [5.197, 7.298, 21.222], [5.798, 6.495, 25.618], [3.845, 8.743, 21.557], [7.547, 8.89, 23.609], [11.047, 3.642, 23.611], [4.224, 6.097, 19.23], [7.361, 0.304, 20.975], [2.097, 9.3, 18.554], [7.549, 7.64, 25.193], [0.611, 5.33, 19.907], [10.863, 9.915, 19.664], [5.793, 3.685, 25.566], [9.294, 3.687, 25.568], [5.647, 3.025, 17.117], [7.548, 0.918, 23.806], [6.805, 2.157, 21.258], [9.3, 6.494, 25.618], [5.797, -0.196, 24.093], [9.598, 7.83, 20.707], [6.099, 5.721, 17.512], [4.047, 3.641, 23.608], [4.238, 5.262, 21.014], [7.78, 3.824, 20.997], [2.296, -0.195, 24.09], [6.026, 4.935, 21.937], [5.797, 5.055, 24.094], [5.797, 8.935, 25.566], [9.296, -0.194, 24.093], [7.547, 3.64, 23.61], [3.888, 9.546, 19.75], [9.117, 8.916, 18.739], [2.296, 8.935, 25.564], [2.336, -0.219, 21.95], [9.187, 5.097, 22.01], [4.048, 8.889, 23.609], [11.048, 2.391, 25.194], [10.648, 1.543, 19.572], [2.297, 5.055, 24.094], [2.296, 6.494, 25.618], [8.147, 5.33, 15.862], [5.526, 7.847, 18.512], [9.287, 0.977, 12.771], [3.449, 8.196, 17.659], [7.29, 8.891, 19.92], [3.34, 8.744, 15.52], [6.938, 0.683, 16.416], [4.239, 3.618, 19.8], [2.314, 0.901, 18.791], [8.558, 0.572, 19.195], [2.593, 4.97, 14.748], [7.832, 3.431, 18.87], [6.144, 8.355, 11.766], [5.349, 2.045, 14.818], [5.674, 2.973, 12.47], [9.882, 8.42, 10.572], [9.348, 9.297, 16.782], [3.242, 3.405, 16.317], [9.927, 7.112, 15.785], [3.771, 1.45, 20.39], [6.297, 6.504, 15.189], [4.084, 5.998, 16.077], [8.37, -0.129, 14.855], [1.362, 0.988, 13.217], [3.716, 4.896, 11.92], [6.166, 10.262, 13.732], [7.59, 2.38, 14.503], [5.697, 8.319, 16.39], [3.743, 0.474, 15.464], [9.454, 3.184, 13.834], [10.003, 1.344, 15.281], [10.093, 5.471, 17.521], [3.201, 1.472, 11.331], [9.866, 6.781, 12.022], [1.587, 1.671, 16.184], [10.06, 5.698, 13.873], [7.607, 7.158, 21.547]]}, "run_times": ["melt and quench of 2 cells with the learned potential PET-MAD, 64 runs (180 atoms): 2,198 to 5,347 s each on 4 vCPUs (AMD EPYC, Intel Xeon).", "r²SCAN relaxation, 127 runs (180 atoms): 214 to 1,680 s each on 16 vCPUs (AMD EPYC, Intel Xeon).", "HSE06 single point, 4 runs (180 atoms): 546 to 1,137 s each on 16 vCPUs (AMD EPYC, Intel Xeon)."]}